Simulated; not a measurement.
{"step": "Ru(CH2CHCHCH2)(PhEt)* → Ru(CH2CHCHCH2)* + PhEt*", "covered_by": "PhEt*, 2 in the cell, or 1.3 a nm²", "abbreviations": {"PhEt": "ethylbenzene, C8H10"}, "face": "Ru(0001)", "about": "Part of a network of reactions for the thermal atomic layer deposition of Ru on itself. The slab was cut from the crystal at rev-vdW-DF2's lattice (a = 2.711, c = 4.276 Å), and is 6.4 Å thick, with its lowest 50% of atoms held. In rev-vdW-DF2's tests of this slab with Cl, CO and an adatom, a finer k-mesh than the energies' moved an energy of adsorption by up to 0.01 eV (0.5%), a wider cell (where the site was the same) by 0.01 eV (0.6%), and more held layers by 0.07 eV (3.3%), where the percentages are of those energies' mean size.", "method": "Plane-wave PAW DFT in our DFT code. rev-vdW-DF2 made the structures and vibrations, from starts that learned potentials proposed, and r²SCAN+rVV10, optB88-vdW and RPBE are single points on those structures. optB88-vdW is close kin to rev-vdW-DF2, so their agreement shows little. RPBE has no dispersion, so it binds large fragments too weakly, to the slab and to each other. A star marks what is adsorbed. Energies are electronic, with no zero-point energy unless they say so. PET-MAD ran with D3 dispersion. The slab is Ru100, with its lowest 50 atoms held, in a cell of 1.59 nm² by 25 Å, with a dipole correction. Its k-mesh is 2×2 shifted for structures and 3×3 shifted for energies, which are extrapolated from a Gaussian smearing of 0.2 eV. Each energy had a search for lower electronic states. rev-vdW-DF2's also tested for a magnet, and the other methods have spin only where it found one. In a bond or a structure the slab's atoms are marked (s) and the layer's (l), and z is from the slab's highest atom under the layer alone. Atoms count as bonded within 1.22 times the sum of their covalent radii plus 0.1 Å, and hollows of different stacking aren't told apart. Wavenumbers are with the slab held still, so by the reduced mass the stretch of a bond to one of its atoms is too low, by up to about half where that atom is much the lighter. The layer is held still too, so the stretch of a heavy atom's bond to one of its light atoms can be several times too low. The layer's copies are spectators, and whatever the equation names is added to them. Every structure has that same count, which stay whole on the slab but are arranged anew, and its energy is taken against the layer alone, as its own search arranged it, which needn't be the lowest way. What is added can squeeze the spectators into the rest of a small cell, which can cost more than on a wide face at this coverage. Only a metal atom that is added, bare or in a complex, may bond to spectators, and not if one of its ligands is their like. Any other bond to one counts as another species, and so as another step. Whether such a layer would form, or last at a process's temperature, isn't tested here. Each reactant and product is at its lowest found, in a cell of its own with the whole layer. But Ru(CH2CHCHCH2)(PhEt)* was sought by landing the free molecule, so a lower form may lie behind a barrier. A path may pass through such a form, and the values still count from the given one.", "the_layer_alone_in_rev-vdW-DF2": {"copies_by_their_bonds": {"C to 1 Ru (×5)": 2}}, "search": "The learned potential PET-MAD began 32 scans, tried tops in 80 further arrangements of the spectators, and refined the lowest. A further search put DFT's top on the clean face among the spectators. DFT tried only the lowest few paths, and a lower one may exist. Moves between sites, of the spectators too, are taken to be faster than the step.", "known_errors": ["Against 15 barriers of small molecules on Ru, Rh, Ir and NiAl, derived from measurements (three are those of functionals that match molecular beams, one of them RPBE), the mean absolute error was 0.41 eV (46% of the mean size) in rev-vdW-DF2, 0.50 (55%) in r²SCAN+rVV10, 0.35 (39%) in optB88-vdW and 0.16 (18%) in RPBE. On average rev-vdW-DF2 put the 7 from the gas 0.56 eV (77%) too low, the 5 splittings on the surface 0.29 eV (31%) too low and the 3 recombinations 0.28 eV (22%) too high. In rev-vdW-DF2, 29 differences between them of over 0.2 eV (0.87 on average) were 58% off, and 86% had the right sign. So rev-vdW-DF2 missed our pass mark (0.2 eV and 25%, with differences under 50% off and 85% right in sign). RPBE met it. Trends between faces are barely tested. No measured case had a halogen, a precursor or a large ligand, or was on Mo or a silicide.", "In all 26 whole reactions that were checked against tabulated enthalpies (of metal halides, carbonyls and RuO₄), all four methods put the way from the gaseous precursor to the film too far uphill, by a mean 1.6 to 1.9 eV a molecule (47% to 57% of the mean size). Their spread doesn't show this error, and how it's shared among the steps is unknown.", "That check is of clean faces. Among spectators only two values were checked, water's binding among O on Ru and CO's barrier to burning among O on Rh (with 0.44 of a layer, against the measured 0.5), and the mean absolute error was 0.18 eV (20% of the mean size) in rev-vdW-DF2, 0.33 (37%) in r²SCAN+rVV10, 0.18 (21%) in optB88-vdW and 0.27 (30%) in RPBE. These are too few for a pass.", "A lower arrangement may exist. A fragment that is no step's reactant has seldom had such a start.", "Of 161 random states and tops on covered faces, a search twice as long from another seed found one lower by over 0.1 eV for 29 (18%), by 1.12 eV at most, and only a higher one for 25. It found one for 1 of the 2 that had none.", "In 14 random cases with no spin in the narrower cells, VASP's r²SCAN+rVV10 gave the saddles' heights over their two ends within 0.008 eV of this program's on average (1.0% of their mean size), and 0.04 eV at worst."], "outcome": "The top is a saddle that was converged on DFT's forces, with a negative curvature along its mode. DFT relaxations from its two sides gave the structures before and after it. Those could stop at 0.05 eV/Å, so either may be a shelf and no true minimum. The Ru–C distance is already 2.56 Å in the minimum before this saddle, which is past what counts as a bond. ", "top_above_the_reactants_eV": {"covered": {"rev-vdW-DF2": 0.1, "r²SCAN+rVV10": 0.17, "optB88-vdW": 0.05, "RPBE": 0.06, "range": "0.12 eV, of values near zero (0.12 eV without RPBE)"}}, "top_above_the_free_molecule_eV": {"covered": {"rev-vdW-DF2": -2.54, "r²SCAN+rVV10": -2.89, "optB88-vdW": -2.6, "RPBE": 0.77, "range": "3.66 eV, 166% of their mean size (0.35 eV without RPBE)", "signs": "differ, but only by RPBE's"}, "clean": {"rev-vdW-DF2": -3.27, "r²SCAN+rVV10": -3.81, "optB88-vdW": -3.15, "RPBE": -0.32}}, "entrance": "PET-MAD pressed the molecule through the layer onto the slab and lifted it off in several ways, and DFT relaxed only the highest point of the lowest one or two, with the height of its centre held and springs that keep its bonds from stretching far, which can raise it. A point whose layer then moved by over 0.8 Å is passed over, so the easiest way in may be lower. It lay 6.3 Å from the slab, and at -0.12 eV against the free molecule in rev-vdW-DF2. So no clear barrier over the gas was seen, but the potential may hide one further in. The layer moved by up to 0.7 Å in that relaxation, so a point further in may lie higher.", "rates": {"about": "By transition-state theory, at kT/h over the highest in free energy of the top and the two sides, with no tunnelling, diffusion or count of equivalent paths. Where two fragments meet, a constant is per site, and is to be multiplied by both coverages. The adsorbate's atoms vibrate harmonically on a rigid slab, with imaginary modes and those under 50 cm⁻¹ raised to that, which understates the entropy of what is loosely bound. They leave out the layer's own vibrations and the entropy of its arrangements. The products apart have no energy here, so no rise to them is counted.", "°C": [200, 300, 400], "forward": {"rev-vdW-DF2_zero_point_change_to_the_top_eV": -0.01, "rev-vdW-DF2_prefactor_over_the_top_at_300_°C_per_s": "5.3e+12", "log10_rate_constant_per_s": {"rev-vdW-DF2": [11.8, 12.0, 12.1], "r²SCAN+rVV10": [11.1, 11.4, 11.6], "optB88-vdW": [12.3, 12.4, 12.5], "RPBE": [12.2, 12.3, 12.4], "range": [1.2, 1.0, 0.9], "range_without_RPBE": [1.2, 1.0, 0.9]}}, "from_the_gas": {"about": "Of an ideal gas that is trapped at every collision, and then either leaves or takes this step, on 15 sites a nm². It assumes a free way to where the path begins, which may be a ready hole in the layer, so the real chance may be orders of magnitude lower.", "collisions_per_site_and_s_at_10_Pa": [5000.0, 4500.0, 4200.0], "log10_chance_per_collision_if_the_way_in_is_free": {"rev-vdW-DF2": [0.0, 0.0, 0.0], "r²SCAN+rVV10": [0.0, 0.0, 0.0], "optB88-vdW": [0.0, 0.0, 0.0], "RPBE": [-13.2, -11.8, -10.8], "range": [13.2, 11.8, 10.8], "range_without_RPBE": [0.0, 0.0, 0.0]}}}, "in_rev-vdW-DF2": {"apart": {"Ru(CH2CHCHCH2)(PhEt)*": "Ru to 3 Ru; C to 1 Ru (×6)"}, "along_the_path": {"before": {"eV_against_the_top_on_the_structures_mesh": -0.08, "parting_Ru1–C20_Å": 2.56, "bonded": "Ru to 3 Ru; C to 1 Ru (×6)"}, "top": {"eV_against_the_top_on_the_structures_mesh": 0.0, "parting_Ru1–C20_Å": 2.87, "bonded": "Ru to 3 Ru; C to 1 Ru (×6)"}, "after": {"eV_against_the_top_on_the_structures_mesh": -0.19, "parting_Ru1–C20_Å": 3.62, "bonded": "Ru to 3 Ru; C to 1 Ru (×5)"}}, "at_the_top": {"bonds_to_the_slab_Å": {"Ru1–Ru(s)": [2.5, 2.59, 2.76], "C19–Ru(s)": [2.15], "C20–Ru(s)": [2.5], "C22–Ru(s)": [2.16], "C24–Ru(s)": [2.44], "C26–Ru(s)": [2.15], "C28–Ru(s)": [2.4]}, "own_bonds_Å": {"Ru1–C2": 2.18, "Ru1–C5": 2.16, "C2–C5": 1.43, "Ru1–C7": 2.17, "C5–C7": 1.43, "Ru1–C9": 2.19, "C7–C9": 1.43, "C12–C16": 1.53, "C16–C19": 1.51, "C19–C20": 1.46, "Ru1–H21": 1.99, "C20–C22": 1.45, "C22–C24": 1.43, "C24–C26": 1.45, "C19–C28": 1.44, "C26–C28": 1.45}, "bader_charge_e": -0.57, "bader_charges_e": {"Ru1": 0.31, "C2": -0.12, "C5": -0.11, "C7": -0.11, "C9": -0.13, "C12": 0.02, "C16": 0.06, "C19": -0.08, "C20": -0.14, "C22": -0.1, "C24": -0.11, "C26": -0.1, "C28": -0.13}, "work_function_eV": {"the_layer_alone": 3.92, "with_it": 3.65}, "wavenumbers_cm-1": "20i 58 72 78 81 94 108 116 120 137 143 197 209 259 267 312 323 340 348 364 443 456 474 477 533 548 623 640 699 721 724 730 747 760 811 824 826 845 851 868 888 896 927 929 941 990 1026 1028 1031 1038 1071 1100 1130 1153 1187 1195 1236 1272 1322 1331 1349 1354 1357 1379 1389 1413 1414 1438 1444 1449 1457 2561 2874 2927 2932 2963 2996 2998 3002 3014 3039 3043 3060 3062 3074 3099 3103", "to_the_nearest_spectators_Å": ["H3–H(l) 1.90", "H17–H(l) 2.03"], "structure_Å": "Ru1 0.00 0.00 2.05; C2 0.59 -1.86 3.03; H3 1.53 -2.34 2.78; H4 -0.27 -2.53 3.00; C5 0.62 -0.78 3.97; H6 1.55 -0.44 4.43; C7 -0.58 -0.02 4.14; H8 -0.55 0.91 4.72; C9 -1.72 -0.37 3.35; H10 -2.54 0.34 3.33; H11 -2.02 -1.41 3.21; C12 2.52 3.05 4.42; H13 1.59 2.56 4.74; H14 3.36 2.56 4.94; H15 2.48 4.10 4.75; C16 2.69 2.95 2.90; H17 3.64 3.44 2.59; H18 2.77 1.89 2.59; C19 1.55 3.59 2.14; C20 0.30 2.85 2.04; H21 0.31 1.88 2.62; C22 -0.97 3.55 2.10; H23 -1.83 3.01 2.51; C24 -0.99 4.98 2.05; H25 -1.90 5.49 2.37; C26 0.24 5.75 2.05; H27 0.24 6.71 2.58; C28 1.49 5.02 2.01; H29 2.39 5.58 2.31; Ru(s) -1.20 -0.96 -0.04; Ru(s) 0.21 1.41 0.00; Ru(s) 1.54 -0.94 -0.04; Ru(s) 1.63 3.73 0.00; Ru(s) -1.19 3.74 -0.04; Ru(s) 0.22 6.09 -0.07; H(l) 3.41 -2.33 2.46; H(l) 5.67 3.56 2.47"}}, "notes": ["In RPBE the reactant lies above the free molecule at this structure, so barriers and rates from that state mean little there."], "doubts": ["Some of these results are doubtful; see the notes after them."], "notes_on_the_results": {"doubts": ["Ru(CH2CHCHCH2)(PhEt)* has a ring that lies on the surface, and holds its Ru by only one carbon, so it's well on the way to splitting.", "Ru(CH2CHCHCH2)(PhEt)* on the clean face is 0.16 eV higher in rev-vdW-DF2 in the lowest pose found with no bond past the usual limit."]}, "run_times": ["a search for a fragment's layers with the learned potential PET-MAD (208 atoms): 3,954 s on 16 vCPUs (AMD EPYC).", "anneals by molecular dynamics, and relaxations with a learned potential, and not DFT (136 atoms): 114 s on one shared H100.", "relaxations with a learned potential, and not DFT (136 atoms): 2 s on one shared H100.", "rev-vdW-DF2 relaxation of a slab in our DFT code, 4 runs (136 atoms): 252 to 344 s each on 16 vCPUs (AMD EPYC).", "rev-vdW-DF2 single point on a slab in our DFT code, with a search for lower electronic states, 3 runs (136 to 165 atoms): 80 to 973 s each on 16 vCPUs (AMD EPYC).", "a search for a fragment's poses with the learned potential PET-MAD (129 atoms): 1,349 s on 16 vCPUs (AMD EPYC).", "a search for a step's saddles with the learned potential PET-MAD, 3 runs (129 to 165 atoms): 2,402 to 3,112 s each on 16 vCPUs (AMD EPYC, Intel Xeon).", "a search for a fragment's poses among spectators with the learned potential PET-MAD (165 atoms): 1,856 s on 16 vCPUs (AMD EPYC).", "rev-vdW-DF2 search for a saddle and its ends in our DFT code, with the learned potential PET-MAD choosing the steps, 3 runs (165 atoms): 450 to 5,965 s each on 16 vCPUs (AMD EPYC, Intel Xeon).", "r²SCAN+rVV10 single point on a slab in our DFT code, with a search for lower electronic states, 2 runs (136 to 165 atoms): 437 to 2,630 s each on 16 vCPUs (AMD EPYC, Intel Xeon).", "optB88-vdW single point on a slab in our DFT code, with a search for lower electronic states, 2 runs (136 to 165 atoms): 120 to 148 s each on 16 vCPUs (AMD EPYC).", "RPBE single point on a slab in our DFT code, with a search for lower electronic states, 2 runs (136 to 165 atoms): 109 to 134 s each on 16 vCPUs (AMD EPYC, Intel Xeon).", "rev-vdW-DF2 force constants of an adsorbate by finite differences in our DFT code, 5 runs (165 atoms): 1,301 to 6,078 s each on 16 vCPUs (AMD EPYC, Intel Xeon)."]}